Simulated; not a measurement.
{"formula": "Ba2FeNbO6", "space_group": "P6_3/mmc", "property": "band gap", "method": {"name": "HSE06, without phonons or spin–orbit coupling", "program": "dft", "known_error": "In our tests on 44 magnetic insulators of 3d metals, HSE06 missed the measured gap, mostly an edge of absorption, by 0.7 eV on average, and was usually too wide."}, "notes": ["Whether the gap is direct is judged in the zone of the magnetic cell, which is twice as large as the crystal's primitive cell and folds its bands.", "Excitations within a partly filled d shell can absorb light far below this gap.", "The remaining notes are on the crystal's structure and ground state.", "r²SCAN+U can choose the wrong magnetic order, or give one to a crystal that really has none."], "values": {"band_gap_eV": 2.76, "gap_type": "direct", "least_direct_gap_eV": 2.76, "sizes_of_the_largest_moments_within_atomic_spheres_μB": {"Fe": 3.99, "O": 0.29}}, "structure": {"cell": {"a": 5.782, "c": 19.003}, "sites": [["Ba", "2a", 0, 0, 0], ["Ba", "2c", "1/3", "2/3", 0.25], ["Ba", "4f", "1/3", "2/3", 0.6412], ["Fe", "4e", 0, 0, 0.1822], ["Nb", "4f", "1/3", "2/3", 0.0634], ["O", "6g", 0.5, 0, 0], ["O", "6h", 0.8461, 0.6922, 0.25], ["O", "12k", 0.1709, 0.3418, 0.1199]], "relaxed_in": "r²SCAN+U (U = 2.5 eV on Fe)", "starting_structure": "a calculated one from the Materials Project"}, "ground_state": {"method": "r²SCAN+U", "program": "dft", "energy_above_hull_meV_per_atom": 26, "band_gap_eV": 1.84, "magnetic_order": "antiferromagnetic"}, "notes_on_the_results": {"notes": ["The remaining notes are on the crystal's structure and ground state.", "The crystal lies 26 meV per atom above another structure of this formula, one from the Materials Project in space group Fm-3m."]}, "run_times": {"this_property": ["HSE06 single point with band energies (80 atoms, 6 k-points, bands at 1 k-point, spin-polarised): 2.2 min on 32 vCPUs (Intel Xeon)."]}}